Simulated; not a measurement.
{"material": "amorphous Zr₃₅Ta₂₈Nb₂₇Ge₁₀ oxide", "family": "optical oxide films and glasses", "design": {"base": "Zr", "second": "Ge", "second_percent": 10, "third": "Ta", "third_percent": 28, "fourth": "Nb", "fourth_percent": 27}, "nominal_atomic_percent": {"Ge": 3.05, "Nb": 8.24, "O": 69.47, "Ta": 8.55, "Zr": 10.69}, "method": "One cell of this glass, which learned potentials quenched from the melt and DFT then relaxed. One cell's values scatter about the glass's. Springs kept the hot anions from pairing. So fast a quench leaves more disorder than a real glass has, and the composition may really crystallise or unmix. VASP then calculated the cells in r²SCAN+rVV10 at one k-point, without spin. A cell counts as relaxed if no force is over 0.15 eV/Å. A learned potential proposes how the ions follow a strain or a field, and directions in which it slides are pinned. That can leave one cell's modulus a fifth too high. The moduli are Voigt's averages, an upper bound. Neighbours are counted within 1.32 times the cation's usual distance to its three nearest anions, and their means are over the cations. The mean bond length averages each kind of bond's median. The formation energy is from the elements' crystals and molecules, whose runs had their own cutoff and k-meshes, with no correction. The electrons' responses are plain r²SCAN's. The spectrum is of independent electrons on a finer mesh, with the empty bands raised by HSE06's shift. Tauc's line is fitted where α is 30,000 to 200,000 per cm, and no gap is given where it ends well below the cells' lowest transitions. The index is at 633 nm, from ε∞ in a finite field, with that spectrum's dispersion.", "check_against_measurements": {"summary": "Against measurements on dense films and bulk glasses of oxides and oxynitrides, this method's mean error, and its root-mean-square error in a change, were: density 1% low and 5% (45 cases); Young's modulus 18% low and 21% (29 cases); index 1% high and 3% (34 cases); dielectric constant κ 3% low and 37% (76 cases); Tauc gap 13% low and 23% (31 cases, and 1 with no value). Over amorphous materials of all sorts, they were 1% high and 2% for 50 bond lengths, and 1% high and 13% for 53 coordination numbers. No formation energy or thermal conductivity was compared.", "properties": {"density": {"bar": "met", "least_change_taken_as_resolved": "12%"}, "Young's modulus": {"bar": "missed, with an error in a change of 21% (23% among films), against a bar of 11% and 64% for predicting no change", "least_change_taken_as_resolved": "26%"}, "refractive index": {"bar": "missed, with an error in a change of 4.1% among films, against a bar of 3.5% and 19% for predicting no change", "least_change_taken_as_resolved": "7%"}, "dielectric constant κ": {"bar": "missed, with an error in a change of 37% (45% among films), against a bar of 15% and 90% for predicting no change", "least_change_taken_as_resolved": "57%"}, "Tauc gap": {"bar": "missed, with an error in a change of 23%, against a bar of 9% and 39% for predicting no change", "least_change_taken_as_resolved": "26%"}, "mean bond length": {"bar": "missed, with an error in a change of 2.7% among films, against a bar of 2% and 22% for predicting no change", "least_change_taken_as_resolved": "4%"}, "mean coordination number": {"bar": "missed, with an error in a change of 13% (15% among films), against a bar of 10% and 69% for predicting no change", "least_change_taken_as_resolved": "17%"}}}, "known_limit": "In the comparison with measurements, five of nine films with much La or Zr had a calculated κ of 1.6 to 1.8 times the measured one, though two of LaLuO₃ had a third too little. So a rise in κ that comes from adding either may not be real.", "atoms_in_the_cell": {"Ge": 3, "Nb": 8, "O": 68, "Ta": 8, "Zr": 11}, "density_g_per_cm3": 5.614, "youngs_modulus_gpa": 103.214, "mean_coordination": 5.733, "mean_bond_length_angstrom": 2.012, "formation_energy_ev_per_atom": -3.06, "static_dielectric_constant": 18.485, "refractive_index": 2.109, "tauc_gap_ev": 4.476, "bulk_modulus_gpa": 80.227, "shear_modulus_gpa": 40.143, "electronic_dielectric_constant": 4.271, "hse06_gap_between_levels_at_gamma_ev": 4.437, "failures": [], "structure_from_the_learned_potential": {"cubic_cell_side_angstrom": 11.089, "positions_angstrom": {"Ge": [[10.276, 7.879, 3.286], [9.099, 9.036, 6.133], [9.621, 2.256, 8.35]], "Nb": [[7.452, 8.968, 1.725], [5.841, 8.098, 6.962], [8.044, 0.162, 10.755], [1.96, 1.52, 1.478], [6.495, 3.987, 2.692], [4.85, 0.222, 0.474], [10.52, 8.888, 9.61], [3.709, 6.805, 9.298]], "O": [[5.749, 3.782, 10.202], [8.683, 5.668, 6.671], [7.649, 8.478, 6.939], [5.647, 3.917, 4.436], [4.717, 5.919, 10.946], [2.799, 2.725, 9.179], [8.795, 10.212, 1.105], [10.126, 7.095, 9.569], [1.118, 8.908, 8.706], [5.738, 8.257, 2.705], [4.886, 3.868, 1.839], [6.27, 1.094, 10.42], [1.797, 4.586, 3.36], [1.431, 6.824, 1.418], [8.415, 4.48, 4.414], [4.93, 0.315, 2.281], [6.125, 6.288, 5.788], [1.857, 10.865, 2.133], [7.761, 5.688, 9.484], [3.937, 5.886, 3.686], [2.667, 0.054, 7.863], [2.77, 7.748, 10.507], [9.736, 1.771, 6.628], [10.216, 4.231, 1.854], [10.847, 6.239, 3.4], [10.345, 8.908, 7.322], [7.502, 4.492, 1.03], [1.937, 3.958, 0.738], [3.201, 5.037, 9.106], [0.281, 9.185, 0.116], [7.073, 7.413, 0.496], [2.992, 4.634, 5.944], [10.853, 1.028, 8.834], [5.571, 4.04, 7.464], [3.116, 8.966, 2.946], [0.041, 3.803, 5.109], [8.884, 7.877, 2.3], [0.113, 6.282, 6.967], [6.716, 5.89, 2.982], [6.492, 10.053, 0.325], [1.331, 2.215, 6.963], [9.583, 7.782, 4.944], [5.128, 9.692, 7.445], [0.852, 0.433, 4.684], [5.467, 7.188, 8.592], [0.15, 1.866, 1.766], [0.408, 9.018, 2.919], [4.976, 1.611, 8.019], [1.65, 0.835, 10.699], [3.81, 2.218, 5.712], [8.875, 10.535, 5.381], [8.932, 9.972, 9.611], [8.157, 3.556, 7.918], [8.263, 1.394, 9.095], [10.457, 3.738, 8.889], [7.143, 10.243, 3.167], [3.63, 10.007, 0.195], [7.236, 2.265, 5.808], [1.373, 8.688, 5.43], [8.847, 1.669, 0.578], [3.374, 10.606, 4.9], [2.86, 7.328, 7.608], [2.767, 2.239, 2.978], [3.808, 1.868, 0.406], [5.028, 8.397, 5.177], [5.877, 0.067, 5.194], [9.691, 1.747, 3.898], [7.503, 2.305, 2.794]], "Ta": [[0.124, 1.998, 5.555], [0.911, 5.109, 1.914], [6.672, 5.706, 10.96], [5.442, 6.776, 4.025], [1.098, 7.874, 7.095], [9.504, 2.515, 2.148], [1.801, 10.002, 4.038], [1.651, 1.23, 8.868]], "Zr": [[7.723, 0.887, 4.557], [5.062, 9.968, 3.727], [3.789, 3.888, 10.861], [2.061, 8.783, 1.089], [4.326, 0.381, 6.599], [3.526, 3.799, 4.218], [7.124, 4.269, 6.094], [9.473, 5.419, 8.478], [3.631, 3.471, 7.344], [6.502, 2.583, 8.82], [9.99, 5.422, 5.106]]}}, "structure_relaxed_by_dft": {"cubic_cell_side_angstrom": 11.0, "positions_angstrom": {"Ge": [[10.211, 7.837, 3.241], [9.171, 9.054, 6.072], [9.444, 1.949, 8.13]], "Nb": [[7.357, 8.807, 1.674], [5.864, 8.164, 6.963], [7.913, 0.001, 10.576], [1.785, 1.591, 1.401], [6.594, 3.6, 3.242], [4.74, 0.289, 0.491], [10.415, 8.661, 9.444], [3.949, 6.833, 9.29]], "O": [[5.613, 3.597, 10.587], [8.801, 5.625, 6.947], [7.622, 8.758, 6.825], [5.507, 4.567, 4.715], [4.679, 5.777, 10.988], [2.696, 2.797, 8.938], [8.675, 10.153, 1.09], [10.017, 6.849, 9.532], [1.213, 8.596, 8.721], [5.828, 8.051, 2.775], [4.92, 3.254, 2.655], [6.174, 1.028, 10.355], [1.752, 4.621, 3.298], [1.34, 6.836, 1.264], [8.254, 4.833, 4.469], [4.877, 0.236, 2.293], [6.335, 6.457, 5.92], [1.764, 10.808, 2.002], [7.749, 4.966, 10.039], [3.753, 6.07, 3.688], [2.661, 0.124, 7.758], [2.974, 7.757, 10.466], [9.383, 1.743, 6.343], [10.145, 4.287, 1.518], [10.756, 6.182, 3.378], [10.398, 8.809, 7.272], [7.657, 3.957, 1.533], [1.883, 3.946, 0.706], [3.232, 5.127, 8.959], [0.212, 9.122, 0.031], [7.036, 7.17, 0.512], [2.927, 4.731, 5.904], [10.654, 0.662, 8.48], [5.589, 4.235, 7.654], [3.168, 8.989, 2.843], [10.987, 3.85, 5.021], [8.858, 7.771, 2.201], [0.47, 6.3, 6.679], [6.252, 5.559, 2.517], [6.367, 9.838, 0.298], [1.07, 2.164, 6.801], [9.519, 7.735, 4.905], [5.072, 9.745, 7.405], [0.843, 0.52, 4.498], [5.708, 7.287, 8.66], [10.979, 1.909, 1.562], [0.461, 8.946, 2.889], [5.05, 1.766, 7.943], [1.479, 1.019, 10.463], [3.829, 2.338, 5.638], [9.146, 10.453, 5.093], [8.775, 9.682, 9.48], [8.029, 3.407, 7.82], [8.02, 1.168, 8.829], [10.342, 3.335, 8.858], [7.139, 10.071, 3.192], [3.482, 10.079, 0.07], [6.996, 2.651, 5.027], [1.479, 8.798, 5.385], [8.728, 1.641, 0.263], [3.433, 10.631, 4.832], [3.223, 7.403, 7.532], [2.461, 2.273, 2.976], [3.669, 1.902, 0.43], [4.962, 8.251, 5.157], [5.964, 0.102, 5.208], [9.575, 1.954, 3.696], [7.403, 1.837, 2.635]], "Ta": [[10.939, 2.01, 5.294], [0.826, 5.156, 1.862], [6.543, 5.372, 0.508], [5.416, 6.544, 4.071], [1.406, 7.843, 6.998], [9.209, 2.592, 1.833], [1.862, 10.022, 3.93], [1.488, 1.261, 8.61]], "Zr": [[7.753, 0.798, 4.408], [5.087, 9.81, 3.746], [3.556, 3.848, 10.598], [2.008, 8.797, 1.006], [4.353, 0.497, 6.536], [3.422, 3.838, 4.138], [7.098, 4.485, 6.21], [9.288, 5.052, 8.814], [3.678, 3.632, 7.261], [6.46, 2.675, 8.99], [10.01, 5.536, 5.235]]}}, "run_times": ["melt and quench on the learned potential PET-MAD-S 1.6 (with VASP's single points, to correct its pressure), 6 runs (98 to 102 atoms): 5,431 to 7,520 s each on 4 vCPUs (AMD EPYC, Intel Xeon).", "r²SCAN+rVV10 relaxation in VASP, 6 runs (98 to 102 atoms): 598 to 2,929 s each on 16 vCPUs (AMD EPYC, Intel Xeon).", "r²SCAN response to a field in VASP, 4 runs (98 to 102 atoms): 1,475 to 2,967 s each on 16 vCPUs (AMD EPYC, Intel Xeon).", "r²SCAN+rVV10 force constants in VASP, 4 runs (98 to 102 atoms): 800 to 1,332 s each on 16 vCPUs (AMD EPYC, Intel Xeon).", "r²SCAN+rVV10 elastic constants in VASP, 6 runs (98 to 102 atoms): 1,543 to 3,133 s each on 16 vCPUs (AMD EPYC, Intel Xeon).", "HSE06 levels in VASP, 4 runs (98 to 102 atoms): 299 to 340 s each on 16 vCPUs (AMD EPYC, Intel Xeon).", "r²SCAN optical spectrum in VASP, 4 runs (98 to 102 atoms): 615 to 1,963 s each on 16 vCPUs (AMD EPYC, Intel Xeon).", "r²SCAN response to a field in VASP (again, by damped steps, as the Born charges had missed their sum rule) (102 atoms): 6,467 s on 16 vCPUs (AMD EPYC)."]}